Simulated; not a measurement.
{"formula": "Zr2Ir3Pt3", "space_group": "Pmmm", "property": "plasma frequency and Fermi velocity", "method": {"name": "r²SCAN", "program": "The DFT code and BoltzTraP2 26.3.1", "known_error": "In our tests on 28 metals, its plasma frequencies missed the measured ones by 13% in the median and were mostly too high, most of all in the magnets Fe and FeSn, at 1.7 and 2.6 times the measured."}, "notes": ["BoltzTraP2 interpolated the bands from 276 irreducible k-points. The sums over the Fermi surface are at 300 K, without spin–orbit coupling. The plasma frequency is Drude's, unscreened. All electrons are taken to have one mean free path λ, which isn't calculated. Correlations that make electrons heavier are left out."], "values": {"plasma_frequency_eV": 4.93, "rms_fermi_velocity_1e5_m_per_s": 5.26, "resistivity_times_mean_free_path_1e-16_ohm_m2": 11.5, "lowest_plasma_frequency_eV": 4.3, "highest_plasma_frequency_eV": 5.4, "resistivity_times_mean_free_path_along_best_axis_1e-16_ohm_m2": 9.57, "resistivity_times_mean_free_path_along_worst_axis_1e-16_ohm_m2": 15.0}, "structure": {"cell": {"a": 3.983, "b": 4.028, "c": 7.877}, "sites": [["Zr", "2q", 0, 0, 0.2464], ["Ir", "1b", 0.5, 0, 0], ["Ir", "1d", 0.5, 0, 0.5], ["Ir", "1e", 0, 0.5, 0], ["Pt", "1g", 0, 0.5, 0.5], ["Pt", "2t", 0.5, 0.5, 0.248]], "relaxed_in": "r²SCAN", "starting_structure": "a calculated one from the Alexandria database"}, "ground_state": {"method": "r²SCAN", "program": "dft", "energy_above_hull_meV_per_atom": 19, "magnetic_order": "none"}, "notes_on_the_results": {"notes": ["The plasma frequency is 5.40 eV along b, 5.04 along a and 4.30 along c, with a root mean square of 4.93. On their own k-mesh, these sums have 0.53 states per eV and atom at the Fermi level.", "The resistivity times λ is 9.57 × 10⁻¹⁶ Ω m² along b, 11.2 along a and 15.0 along c, with a harmonic mean of 11.5."]}, "run_times": {"this_property": ["r²SCAN single point with band energies (8 atoms, 392 k-points, bands at 115 k-points): 21 s on 4 vCPUs (AMD EPYC).", "r²SCAN single point with band energies, 2 runs (8 atoms, 392 k-points): 9 s (bands at 276 k-points) and 15 s (bands at 320 k-points) on 16 vCPUs (AMD EPYC).", "BoltzTraP2, band interpolation and Boltzmann transport, 2 runs (8 atoms, 7 bands): 12 s (115 irreducible k-points) and 17 s (276 irreducible k-points) on 4 vCPUs (AMD EPYC).", "Together these used 9.7 vCPU-minutes."]}}